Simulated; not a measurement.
{"formula": "BeO", "space_group": "P4_2/mnm", "property": "phonon spectrum", "method": {"name": "harmonic phonons by finite displacements in r²SCAN", "program": "The DFT code for the forces and phonopy 4.13 for the interpolation, with our own scripts for the force constants and sums", "known_error": "In our tests of r²SCAN on insulators without moments, the highest optical frequency at Γ, without any longitudinal shift, was typically 1.3% from the measured one (91 crystals) and the entropy at 298 K 1.2% (62), with nine in ten within about 6 and 4%, but one soft polar mode was 30% too low."}, "notes": ["The force constants are from frozen waves at 16 distinct wavevectors, on a superlattice that is at least 16 Å across.", "The LO–TO splitting is from Born charges and ε∞ found by perturbation theory with r²SCAN.", "The optical frequencies at Γ are without the shift of the longitudinal modes.", "The sums over the modes are given whether or not the crystal survives to each temperature, and leave out anharmonicity and thermal expansion.", "An instability between the calculated wavevectors could be missed, as could a weak one to a uniform strain.", "The Debye temperature is that of a Debye spectrum with the same mean frequency, and can lie far from the usual one, which rests on the sound waves.", "The dispersion's lines are in the reciprocal axes of the conventional cell, and run from Γ up to the wave that doubles the primitive cell. A point with * is interpolated, which is least sure for the lowest branches, and can make a real mode imaginary. At ζ = 0 the longitudinal modes have their shift for that direction.", "The remaining notes are on the crystal's structure and ground state.", "A real form can lie above another if it is made at high pressure or temperature. DFT can also misrank two forms, as r²SCAN puts rutile above anatase, and hcp Co above bcc.", "The gap in r²SCAN is typically 20 to 30% too narrow, by our tests."], "caution": "The crystal's structure or ground state is in some doubt; see the notes after the results.", "values": {"has_imaginary_modes": false, "highest_frequency_cm-1": 1171, "optical_frequencies_at_gamma_cm-1": [189, 310, 310, 498, 520, 540, 560, 593, 593, 688, 701, 701, 729, 756, 771, 771, 799, 801, 801, 827, 996], "highest_longitudinal_frequency_at_gamma_cm-1": 1171, "frequencies_at_zone_boundary_cm-1": {"X": [223, 223, 233, 233, 386, 386, 413, 413, 486, 486, 551, 551, 677, 677, 749, 749, 763, 763, 802, 802, 914, 914, 1027, 1027], "M": [298, 298, 325, 325, 342, 342, 406, 406, 440, 440, 587, 587, 620, 620, 720, 720, 768, 768, 798, 798, 970, 970, 1048, 1048], "R": [324, 324, 438, 438, 440, 440, 533, 533, 608, 608, 621, 621, 682, 682, 693, 693, 730, 730, 778, 778, 934, 934, 939, 939], "A": [330, 330, 376, 376, 434, 434, 502, 502, 546, 546, 662, 662, 697, 697, 719, 719, 749, 749, 789, 789, 929, 929, 976, 976], "Z": [407, 407, 434, 434, 482, 482, 548, 548, 582, 582, 605, 605, 676, 676, 682, 682, 726, 726, 796, 796, 825, 825, 985, 985]}, "dispersion_cm-1": {"(ζ, 0, 0)": {"ζ = 0": [0, 0, 0, 189, 310, 310, 498, 520, 540, 560, 593, 613, 688, 701, 729, 756, 771, 771, 798, 799, 801, 827, 996, 1081], "ζ = 1/8*": [61, 67, 99, 204, 304, 319, 492, 517, 523, 554, 581, 632, 661, 692, 735, 757, 767, 770, 774, 826, 828, 837, 997, 1078], "ζ = 1/4*": [120, 131, 194, 240, 288, 344, 474, 482, 524, 528, 558, 611, 658, 680, 747, 748, 758, 768, 781, 821, 871, 874, 1001, 1068], "ζ = 3/8*": [175, 188, 247, 261, 301, 377, 446, 463, 465, 528, 538, 570, 673, 677, 743, 753, 761, 766, 791, 812, 902, 903, 1010, 1049], "ζ = 1/2": [223, 223, 233, 233, 386, 386, 413, 413, 486, 486, 551, 551, 677, 677, 749, 749, 763, 763, 802, 802, 914, 914, 1027, 1027]}, "(ζ, ζ, 0)": {"ζ = 0": [0, 0, 0, 189, 310, 310, 498, 520, 540, 560, 593, 613, 688, 701, 729, 756, 771, 771, 798, 799, 801, 827, 996, 1081], "ζ = 1/8*": [81, 87, 148, 219, 313, 315, 486, 494, 522, 550, 587, 621, 648, 707, 710, 757, 770, 772, 775, 824, 839, 858, 999, 1078], "ζ = 1/4": [164, 175, 284, 285, 318, 326, 409, 451, 508, 524, 577, 607, 622, 661, 715, 760, 769, 770, 785, 814, 902, 914, 1012, 1070], "ζ = 3/8*": [247, 258, 322, 329, 337, 354, 396, 399, 451, 482, 583, 591, 618, 629, 719, 743, 765, 769, 794, 804, 951, 954, 1035, 1057], "ζ = 1/2": [298, 298, 325, 325, 342, 342, 406, 406, 440, 440, 587, 587, 620, 620, 720, 720, 768, 768, 798, 798, 970, 970, 1048, 1048]}, "(0, 0, ζ)": {"ζ = 0": [0, 0, 0, 189, 310, 310, 498, 520, 540, 560, 593, 593, 688, 701, 701, 729, 756, 771, 771, 799, 801, 801, 996, 1171], "ζ = 1/8*": [107, 107, 198, 225, 367, 367, 521, 544, 549, 557, 586, 586, 677, 697, 697, 712, 748, 748, 774, 795, 820, 820, 974, 1161], "ζ = 1/4": [217, 217, 305, 369, 482, 482, 524, 546, 565, 565, 576, 631, 644, 686, 686, 698, 717, 717, 788, 797, 839, 839, 923, 1127], "ζ = 3/8*": [324, 324, 398, 497, 497, 499, 527, 531, 587, 587, 592, 622, 631, 680, 680, 707, 707, 722, 787, 804, 837, 837, 910, 1067], "ζ = 1/2": [407, 407, 434, 434, 482, 482, 548, 548, 582, 582, 605, 605, 676, 676, 682, 682, 726, 726, 796, 796, 825, 825, 985, 985]}}, "density_of_states": {"bin_width_cm-1": 100, "percent_of_modes": [0, 1, 6, 11, 12, 16, 14, 23, 5, 7, 5, 0]}, "mean_frequency_cm-1": 624, "mean_frequency_by_element_cm-1": {"Be": 688, "O": 560}, "debye_temperature_of_the_mean_frequency_K": 1198, "widest_gap_cm-1": 0, "zero_point_energy_meV_per_atom": 116.1, "vibrational_free_energy_meV_per_atom": {"50 K": 116, "100 K": 116, "200 K": 114, "298 K": 109, "600 K": 67, "1000 K": -37}, "vibrational_entropy_J_per_K_mol_atoms": {"50 K": 0.1, "100 K": 0.5, "200 K": 3.2, "298 K": 7.2, "600 K": 19.1, "1000 K": 30.4}, "isochoric_heat_capacity_J_per_K_mol_atoms": {"50 K": 0.2, "100 K": 1.5, "200 K": 7.3, "298 K": 12.7, "600 K": 20.5, "1000 K": 23.2}, "isochoric_specific_heat_at_298_K_J_per_g_K": 1.02, "mean_on_site_force_constant_N_per_m": {"Be": 276, "O": 333}, "rms_displacement_along_one_axis_at_298_K_Å": {"Be": 0.065, "O": 0.058}, "rms_displacement_along_one_axis_at_0_K_Å": {"Be": 0.056, "O": 0.047}, "rms_displacement_by_axis_at_298_K_Å": {"Be": {"c": 0.062, "perpendicular to c": 0.066}, "O": {"c": 0.055, "perpendicular to c": 0.059}}}, "measured": ["Measured on BeO (P63mc): Debye temperature 1173 K (approximate).", "Measured on BeO (P63mc): heat capacity 25.8 J/(mol K) (300 K, 99.5% BeO).", "Measured on BeO (P63mc): heat capacity 25.74 J/(mol K) (300 K, handbook value).", "Measured on BeO (P63mc): heat capacity 25.76 J/(mol K) (300 K).", "Measured on BeO (bromellite, P63mc): highest zone-centre phonon 1097 cm⁻¹ (Raman).", "Measured on BeO (bromellite, P63mc): standard entropy 3.38 cal/(mol K) (298 K).", "Measured on BeO (bromellite, P63mc): standard entropy 3.38 cal/(mol K), or 7.07 J/(K·mol of atoms) (298 K).", "Measured on BeO (bromellite, P63mc): standard entropy 13.77 J/(mol K) (298 K).", "Measured on BeO (wurtzite (bromellite), P63mc): zone-centre LO phonon 1095 cm⁻¹ (A1).", "Measured on BeO (wurtzite, P63mc): zone-centre LO phonon 1085 cm⁻¹ (single crystal, A1).", "Measured on BeO (P63mc): zone-centre LO phonon 32.7 THz."], "structure": {"cell": {"a": 4.604, "c": 2.683}, "sites": [["Be", "4f", 0.1733, 0.1733, 0], ["O", "4g", 0.1889, 0.8111, 0]], "relaxed_in": "r²SCAN", "starting_structure": "a calculated one from the Materials Project"}, "ground_state": {"method": "r²SCAN", "program": "dft", "energy_above_hull_meV_per_atom": 15, "magnetic_order": "none"}, "notes_on_the_results": {"notes": ["The zone's boundary is listed only where a wave doubles the cell. The softest mode there has 65% of its kinetic energy on O and 35% on Be, and moves the atoms mostly along c.", "The spectrum has no gap wider than 6 cm⁻¹.", "The remaining notes are on the crystal's structure and ground state.", "The crystal lies 15 meV per atom above another structure of this formula, a measured one (COD 9008861) in space group P6_3mc."]}, "run_times": {"this_property": ["r²SCAN single point, 18 runs: from 5 s (8 atoms, 256 k-points) to 13 s (16 atoms, 128 k-points) on 4 vCPUs (AMD EPYC), summing to 3.0 min.", "r²SCAN single point, 46 runs: from 6 s (32 atoms, 64 k-points) to 21 s (64 atoms, 32 k-points) on 16 vCPUs (AMD EPYC), summing to 10 min.", "r²SCAN DFPT permittivity and Born charges with their ground state (8 atoms, 160 k-points, further k-points of its own for the field's response): 5 s on 4 vCPUs (AMD EPYC).", "phonopy, phonon spectrum and thermal properties from given force constants (8 atoms): 3 s on 4 vCPUs (AMD EPYC).", "phonopy, phonon density of states from given force constants (8 atoms): 3 s on 4 vCPUs (AMD EPYC).", "phonopy, phonon dispersion from given force constants (8 atoms): 2 s on 4 vCPUs (AMD EPYC).", "Together these used 2.9 vCPU-hours."]}}